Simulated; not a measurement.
{"formula": "La3YMg4", "space_group": "P4/mmm", "property": "magnetic ground state among collinear orders", "method": {"name": "r²SCAN", "program": "dft", "known_error": "On metals with no moment on V to Ni or in an f shell in our tests, it told rightly whether a magnet has a net moment or is an antiferromagnet in 4 of 7, gave moments to 7 of 18 that have no magnetic order, and made weak magnets' moments several times too large. Its competing phases and elements may have used any of our builds. Put on one zero, their energies agreed within 0.13 meV per atom in nine of ten, but about one magnetic run in fifty ended in another state."}, "notes": ["The moments are spins alone, and a site's is that within a sphere whose radius is about 0.4 of its atom's shortest bond.", "A label such as La1 counts that element's sites, in the structure's order.", "The polarisation is averaged over about 0.1 eV."], "caution": "Some of these results are doubtful; see the notes after them.", "values": {"magnetic_order": "ferrimagnetic", "kind_of_order_is_decided_in_this_method": false, "net_moment_μB_per_formula_unit": 0.08, "magnetisation_T": 0.004, "site_moments_μB": {"La1": -0.11, "La2": 0.11, "Y": -0.08}, "spin_polarisation_at_fermi_level_percent": 5, "list_of_orders": [{"order": "weak moments", "energy_meV_per_magnetic_atom": 0}, {"order": "no moments", "energy_meV_per_magnetic_atom": 2.6}]}, "structure": {"cell": {"a": 3.913, "c": 15.923}, "sites": [["La", "1a", 0, 0, 0], ["La", "2g", 0, 0, 0.2568], ["Y", "1b", 0, 0, 0.5], ["Mg", "2h", 0.5, 0.5, 0.1277], ["Mg", "2h", 0.5, 0.5, 0.3867]], "relaxed_in": "r²SCAN", "starting_structure": "a calculated one from the Alexandria database"}, "ground_state": {"method": "r²SCAN", "program": "dft", "energy_above_hull_meV_per_atom": 4}, "notes_on_the_results": {"notes": ["By their coarse meshes of k-points, the list's energies can be several meV off.", "The magnetic order is undecided, since the lowest states are too close to rank with confidence. The values are for one of them. Spins are opposed in all of the La2–Y pairs at 3.87 Å and in none of the La1–La1 pairs at 3.91 Å. DFT often gives a metal weak moments that the real one lacks, so this one's may not be real.", "No state is clearly lower than this one, of those found from eight collinear starts. The list's distances and energies, per La or Y atom, are from rougher runs with fewer k-points, on the structure relaxed from parallel spins. With the full k-points, and relaxed only where that promised a gain, the best other state whose large spins aren't parallel, which has no moments, lies 2.6 meV per La or Y atom higher. One rougher run, whose opposed spins are slight within the atomic spheres, ended 2.0 meV per La or Y atom above parallel spins, and isn't counted among the other states."]}}